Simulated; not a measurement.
{"material": "amorphous SiO₂/largely crystalline HfO₂ with an oxide layer of 75% Ga and 25% Nb", "family": "dipole layers between amorphous silica and largely crystalline hafnia", "design": {"dopant": "Nb", "codopant": "Ga", "share": 75}, "added_cations_1e14_per_cm2": {"Ga": 5.44, "Nb": 1.81}, "method": "Learned potentials made this structure. NEP89 quenched the two films, and PET-MAD relaxed them, and then, with every mass set to 25 u, melted the middle of the stack at 5000 K, held it at 3200 K for 4.5 ps, cooled it to 1400 K in 9 ps and then to 100 K, and relaxed it. r²SCAN at 500 eV (PAW, Γ point, dipole correction) then relaxed it for up to 12 steps, towards 0.12 eV/Å. Atoms tagged 0 stayed where the potentials put them, and those tagged 2 moved as one body. The undoped stacks' and crystalline oxides' values were calculated beforehand in the DFT code, with the same PAW files. A threshold shift is the vacuum step of a blank, which is the same stack with a layer of HfO₂, less this stack's.", "check_against_measurements": "This method missed its check: for six elements, differences between mean shifts were 0.32 V off, where 0.25 was allowed and predicting no change gives 0.44. That supports a large change's direction, and not its size. The other quantities are unchecked. No measured shift was compared for Ga. No measured shift was compared for Nb.", "limits": "There is no silicon channel, gate metal or fixed charge, and the layer was put at the interface by hand. The potentials have no explicit long-range electrostatics. PET-MAD's energies favour large dipoles more than r²SCAN's do, so it probably exaggerates differences between layers. The slab's free faces can set its gap. The melt's height is fixed by an assumed volume for each oxide, which the added thickness mostly repeats.", "note": "This is one small glass. Its step scatters from glass to glass by 0.6 to 1.2 V, depending on the layer, so only the mean of many is a prediction. A state's shares are as the DFT code divides it among the atoms, and another division would give other shares.", "zero_of_the_shifts": "The blank only adds HfO₂ to HfO₂, which should shift nothing, yet its vacuum step lies 0.26 ± 0.05 V from that of the stack with no layer, for an unknown cause. So the zero of these shifts is unsure by about that much, and those from the blank were mostly more negative than the measured ones.", "threshold_shift_of_all_cells_V": {"mean": 0.107, "standard_error": 0.062, "cells": 126, "mean_from_the_stack_with_no_layer": 0.369}, "r2SCAN": {"vacuum_step_hafnia_less_silica_eV": -1.223, "slab_gap_eV": 2.893, "highest_filled_state_shares": {"O": 0.95, "Si": 0.0, "Hf": 0.03, "Ga": 0.02, "Nb": 0.0}, "lowest_empty_state_shares": {"O": 0.32, "Si": 0.0, "Hf": 0.06, "Ga": 0.0, "Nb": 0.62}, "threshold_shift_V": -0.78, "largest_force_left_eV_per_angstrom": 0.108, "dopants": {"Ga": {"effective_coordination_number": 4.24, "oxygen_bond_angstrom": 1.892, "share_of_its_oxygens_on_Si": 0.3, "share_of_its_oxygens_on_Hf": 0.7}, "Nb": {"effective_coordination_number": 5.89, "oxygen_bond_angstrom": 2.008, "share_of_its_oxygens_on_Si": 0.08, "share_of_its_oxygens_on_Hf": 0.92}}, "Si_O_Si_bridges": 42, "oxygens_on_one_Si": 12, "O_O_bonds": 0}, "structure_from_the_learned_potentials": {"cell_angstrom": [10.5, 10.5, 30.0], "elements": "O O Si O Si Si Si O O O O Si O O O O O O O Si O Si O Si O Si Si O O Si O Si O O O O O Si O O Si O Si Si O O Si O O O O Si Si O O O Si O Si O O O O O O O O Si O Si Si O Hf O O Hf O Hf O O Hf O Hf O O O O O Hf Hf O O Hf O O O O Hf O O Hf O O O O O O O Hf Hf O O O O Hf O Hf O Hf Hf O O Hf Hf Hf O O Hf O O Hf O Hf O O O O Hf O Hf O O O O Ga Nb Ga O Ga O O Ga Ga O O O O O Ga O O O Nb O O O", "tags": "0111000110110110100101010110110110111100010001011111101100011000100111012211111112222121122112112121121111221221212222211222112122222111221121211111111111111111111111", "positions_angstrom": [[1.367, 3.552, 9.471], [0.889, 4.777, 11.795], [6.821, 4.959, 9.93], [3.141, 3.193, 13.785], [2.68, 0.043, 7.676], [1.785, 3.06, 7.974], [7.221, 2.867, 6.359], [4.727, 9.748, 13.731], [8.952, 9.188, 11.414], [1.906, 1.447, 7.908], [6.393, 9.495, 11.806], [5.028, 8.858, 12.393], [5.672, 4.278, 9.063], [5.235, 7.351, 13.001], [4.549, 10.344, 16.381], [3.459, 10.0, 9.022], [0.959, 7.226, 16.707], [0.466, 3.497, 7.049], [2.461, 7.602, 9.001], [2.107, 2.447, 14.821], [6.526, 1.433, 5.958], [2.011, 6.692, 15.551], [8.234, 2.994, 7.712], [7.66, 10.059, 10.971], [9.153, 5.465, 6.982], [8.339, 4.678, 13.616], [8.32, 2.707, 11.319], [6.089, 9.77, 7.192], [7.915, 1.146, 11.233], [5.582, 9.834, 15.139], [8.081, 5.749, 9.3], [0.056, 8.924, 11.323], [3.212, 7.798, 15.65], [5.876, 3.805, 6.572], [9.652, 0.871, 13.699], [0.377, 7.391, 11.811], [6.215, 6.131, 10.885], [0.65, 3.38, 10.945], [10.291, 7.312, 8.295], [7.688, 7.738, 7.77], [4.943, 3.433, 7.883], [8.581, 3.303, 12.807], [8.811, 6.591, 8.102], [9.366, 3.856, 6.829], [3.839, 0.305, 6.528], [3.93, 8.636, 11.189], [5.399, 0.698, 6.924], [0.938, 2.098, 11.932], [9.573, 5.692, 13.44], [6.892, 0.363, 14.986], [4.81, 4.786, 15.096], [0.508, 6.055, 12.755], [5.762, 5.955, 12.401], [5.242, 8.067, 8.982], [7.162, 3.683, 10.828], [8.094, 1.568, 20.287], [3.756, 8.474, 9.553], [8.5, 3.417, 5.44], [6.584, 8.789, 8.36], [4.691, 4.766, 12.485], [5.64, 2.56, 16.549], [1.533, 9.385, 7.379], [3.312, 3.668, 7.673], [7.314, 9.8, 9.408], [7.0, 5.616, 13.432], [0.505, 9.265, 9.772], [5.182, 1.82, 8.115], [0.629, 0.877, 13.02], [1.606, 4.169, 20.974], [4.64, 3.777, 13.779], [1.046, 8.33, 8.558], [0.853, 9.961, 12.258], [8.465, 9.618, 23.026], [4.967, 0.554, 24.553], [1.521, 9.459, 20.858], [1.497, 0.259, 19.256], [3.13, 9.127, 18.703], [5.03, 1.343, 17.984], [5.118, 7.069, 20.465], [10.023, 4.855, 17.134], [9.976, 8.221, 20.316], [10.212, 5.486, 22.744], [1.46, 4.367, 23.03], [3.215, 0.23, 22.741], [3.213, 5.478, 22.735], [1.352, 9.956, 17.077], [10.215, 0.235, 22.733], [5.525, 1.759, 20.221], [8.636, 1.261, 18.246], [6.715, 6.954, 24.126], [1.463, 0.552, 24.554], [10.451, 1.889, 18.723], [8.55, 5.592, 18.467], [1.46, 2.994, 24.504], [6.112, 8.376, 15.566], [10.14, 9.796, 18.993], [4.96, 2.996, 24.508], [6.644, 0.024, 20.468], [3.212, 2.952, 22.548], [8.655, 1.976, 16.217], [3.129, 7.969, 20.317], [8.462, 5.806, 24.56], [2.317, 3.892, 18.514], [7.747, 3.226, 18.485], [3.152, 6.201, 19.256], [3.241, 1.281, 18.87], [10.213, 8.209, 22.547], [6.714, 8.207, 22.543], [5.972, 6.421, 15.851], [10.214, 6.956, 24.132], [4.964, 5.804, 24.549], [4.922, 4.205, 20.919], [10.215, 2.959, 22.546], [8.453, 3.969, 21.001], [3.215, 6.951, 24.123], [3.214, 8.203, 22.539], [10.216, 1.702, 24.128], [6.716, 0.235, 22.736], [6.715, 1.7, 24.131], [3.18, 2.982, 20.226], [1.53, 1.718, 20.646], [8.465, 0.552, 24.554], [1.464, 9.617, 23.025], [3.214, 1.701, 24.132], [10.428, 3.117, 20.439], [5.878, 2.757, 13.791], [8.464, 8.248, 24.499], [1.289, 5.626, 18.383], [4.963, 8.246, 24.497], [8.466, 2.994, 24.501], [4.964, 4.363, 23.029], [6.715, 5.482, 22.738], [8.464, 4.369, 23.031], [8.499, 6.796, 20.471], [2.932, 2.381, 16.209], [6.75, 5.257, 19.561], [1.466, 8.246, 24.498], [4.965, 9.617, 23.025], [4.724, 3.422, 18.65], [3.856, 4.028, 16.901], [1.466, 5.805, 24.555], [6.651, 0.225, 18.448], [6.709, 2.956, 22.55], [10.242, 4.867, 19.477], [6.807, 6.875, 21.066], [6.83, 3.294, 20.201], [4.894, 5.562, 19.321], [2.358, 5.325, 16.373], [6.946, 2.409, 15.26], [1.778, 0.987, 14.172], [9.625, 3.093, 10.46], [8.829, 0.045, 15.105], [9.754, 3.525, 15.964], [9.504, 7.452, 18.298], [8.776, 10.16, 16.974], [7.566, 6.163, 16.829], [8.127, 4.092, 15.109], [1.513, 6.39, 14.021], [3.068, 9.205, 16.835], [4.947, 5.847, 17.417], [4.967, 9.587, 20.944], [9.788, 8.873, 15.244], [10.234, 8.816, 17.048], [1.143, 7.183, 19.878], [0.702, 3.234, 14.94], [8.303, 9.441, 20.952]]}, "structure_after_r2SCAN": {"cell_angstrom": [10.5, 10.5, 30.0], "elements": "O O Si O Si Si Si O O O O Si O O O O O O O Si O Si O Si O Si Si O O Si O Si O O O O O Si O O Si O Si Si O O Si O O O O Si Si O O O Si O Si O O O O O O O O Si O Si Si O Hf O O Hf O Hf O O Hf O Hf O O O O O Hf Hf O O Hf O O O O Hf O O Hf O O O O O O O Hf Hf O O O O Hf O Hf O Hf Hf O O Hf Hf Hf O O Hf O O Hf O Hf O O O O Hf O Hf O O O O Ga Nb Ga O Ga O O Ga Ga O O O O O Ga O O O Nb O O O", "tags": "0111000110110110100101010110110110111100010001011111101100011000100111012211111112222121122112112121121111221221212222211222112122222111221121211111111111111111111111", "positions_angstrom": [[1.367, 3.552, 9.471], [0.837, 4.727, 11.759], [6.812, 4.976, 9.92], [3.108, 3.158, 13.629], [2.68, 0.043, 7.676], [1.785, 3.06, 7.974], [7.221, 2.867, 6.359], [4.684, 9.734, 13.678], [8.944, 9.202, 11.401], [1.906, 1.447, 7.908], [6.388, 9.461, 11.793], [5.008, 8.841, 12.363], [5.672, 4.278, 9.063], [5.204, 7.33, 12.967], [4.542, 10.293, 16.284], [3.459, 10.0, 9.022], [0.986, 7.173, 16.576], [0.466, 3.497, 7.049], [2.461, 7.602, 9.001], [2.076, 2.429, 14.68], [6.526, 1.433, 5.958], [2.026, 6.629, 15.423], [8.234, 2.994, 7.712], [7.643, 10.058, 10.967], [9.153, 5.465, 6.982], [8.304, 4.668, 13.545], [8.294, 2.703, 11.288], [6.089, 9.77, 7.192], [7.861, 1.152, 11.201], [5.574, 9.796, 15.057], [8.081, 5.749, 9.3], [0.036, 8.89, 11.299], [3.243, 7.717, 15.511], [5.876, 3.805, 6.572], [9.617, 0.8, 13.575], [0.313, 7.333, 11.714], [6.184, 6.166, 10.825], [0.608, 3.342, 10.907], [10.291, 7.312, 8.295], [7.688, 7.738, 7.77], [4.943, 3.433, 7.883], [8.6, 3.282, 12.768], [8.811, 6.591, 8.102], [9.366, 3.856, 6.829], [3.839, 0.305, 6.528], [3.906, 8.629, 11.176], [5.399, 0.698, 6.924], [0.887, 2.024, 11.832], [9.529, 5.691, 13.378], [6.876, 0.311, 14.859], [4.799, 4.725, 14.959], [0.463, 6.022, 12.683], [5.717, 5.95, 12.33], [5.242, 8.067, 8.982], [7.148, 3.725, 10.851], [8.112, 1.498, 20.122], [3.756, 8.474, 9.553], [8.5, 3.417, 5.44], [6.584, 8.789, 8.36], [4.651, 4.758, 12.367], [5.615, 2.483, 16.389], [1.533, 9.385, 7.379], [3.312, 3.668, 7.673], [7.314, 9.8, 9.408], [6.964, 5.59, 13.335], [0.505, 9.265, 9.772], [5.182, 1.82, 8.115], [0.605, 0.816, 12.935], [1.602, 4.069, 20.798], [4.612, 3.733, 13.636], [1.046, 8.33, 8.558], [0.875, 9.878, 12.239], [8.48, 9.5, 22.852], [4.982, 0.435, 24.379], [1.546, 9.368, 20.689], [1.514, 0.171, 19.088], [3.131, 9.028, 18.537], [5.042, 1.274, 17.84], [5.123, 6.983, 20.301], [10.008, 4.831, 16.958], [9.983, 8.131, 20.145], [10.227, 5.368, 22.57], [1.476, 4.249, 22.856], [3.23, 0.112, 22.568], [3.228, 5.359, 22.561], [1.363, 9.89, 16.881], [10.23, 0.117, 22.56], [5.543, 1.664, 20.054], [8.61, 1.228, 18.065], [6.73, 6.835, 23.952], [1.478, 0.434, 24.38], [10.439, 1.803, 18.547], [8.544, 5.539, 18.311], [1.475, 2.876, 24.33], [6.103, 8.342, 15.484], [10.195, 9.677, 18.812], [4.975, 2.877, 24.334], [6.665, -0.064, 20.3], [3.228, 2.833, 22.374], [8.626, 1.934, 16.038], [3.136, 7.876, 20.153], [8.477, 5.688, 24.386], [2.325, 3.81, 18.354], [7.69, 3.133, 18.302], [3.15, 6.098, 19.126], [3.249, 1.206, 18.708], [10.228, 8.091, 22.373], [6.729, 8.089, 22.369], [5.95, 6.378, 15.718], [10.23, 6.838, 23.958], [4.979, 5.686, 24.375], [4.932, 4.115, 20.756], [10.23, 2.841, 22.372], [8.451, 3.899, 20.826], [3.23, 6.832, 23.949], [3.229, 8.085, 22.365], [10.23, 1.584, 23.954], [6.731, 0.116, 22.562], [6.73, 1.582, 23.958], [3.173, 2.889, 20.061], [1.519, 1.623, 20.478], [8.48, 0.434, 24.38], [1.479, 9.499, 22.851], [3.229, 1.582, 23.958], [10.419, 3.017, 20.262], [5.854, 2.714, 13.627], [8.478, 8.129, 24.326], [1.291, 5.537, 18.243], [4.978, 8.127, 24.323], [8.481, 2.876, 24.328], [4.978, 4.244, 22.855], [6.73, 5.364, 22.564], [8.479, 4.251, 22.858], [8.493, 6.717, 20.294], [2.913, 2.351, 16.054], [6.75, 5.171, 19.399], [1.481, 8.128, 24.324], [4.98, 9.498, 22.852], [4.738, 3.347, 18.509], [3.857, 3.962, 16.763], [1.481, 5.687, 24.382], [6.673, 0.149, 18.279], [6.724, 2.837, 22.377], [10.233, 4.764, 19.301], [6.806, 6.779, 20.894], [6.823, 3.212, 20.043], [4.894, 5.475, 19.168], [2.361, 5.254, 16.218], [6.917, 2.371, 15.104], [1.748, 0.958, 14.077], [9.583, 3.089, 10.403], [8.797, -0.033, 14.965], [9.722, 3.486, 15.811], [9.5, 7.382, 18.133], [8.829, 10.134, 16.822], [7.531, 6.13, 16.704], [8.055, 4.085, 15.029], [1.499, 6.366, 13.905], [3.064, 9.13, 16.681], [4.935, 5.779, 17.274], [4.99, 9.505, 20.77], [9.728, 8.778, 15.103], [10.244, 8.743, 16.891], [1.147, 7.095, 19.714], [0.67, 3.218, 14.778], [8.335, 9.366, 20.771]]}, "run_times": ["melt and quench of 2 cells with the learned potential PET-MAD, 64 runs (166 atoms): 2,062 to 4,913 s each on 4 vCPUs (AMD EPYC, Intel Xeon).", "r²SCAN relaxation, 128 runs (166 atoms): 105 to 1,262 s each on 16 vCPUs (AMD EPYC, Intel Xeon).", "HSE06 single point, 4 runs (166 atoms): 441 to 734 s each on 16 vCPUs (AMD EPYC)."]}